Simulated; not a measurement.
{"formula": "InSeI", "space_group": "P3m1", "property": "band gap", "method": {"name": "HSE06, without phonons or spin–orbit coupling, but for the values that name the coupling", "program": "dft", "known_error": "In our tests on 150 semiconductors to which it gave 1 to 4 eV, HSE06 missed the measured gap by 0.3 eV on average, and was up to about 1 eV too narrow in ionic ones."}, "notes": ["HSE06's band edges were sought on its k-mesh, at points where the ground state's bands lie at or near their edges, and where its own levels pointed to a narrower gap. So a place that symmetry doesn't fix is usually taken from those bands, and is only rough.", "The change that spin–orbit coupling makes to the gap is from HSE06 made self-consistent with it.", "In our tests on 16 gaps under 4 eV, HSE06 with the coupling was 0.2 eV narrower than measured on average, and it can be 1 eV narrower in an ionic crystal.", "Coordinates of k are in the reciprocal axes of the conventional cell."], "structure": {"cell": {"a": 4.036, "c": 6.605}, "sites": [["In", "1a", 0, 0, 0], ["Se", "1b", "1/3", "2/3", 0.1966], ["I", "1c", "2/3", "1/3", 0.6937]], "relaxed_in": "r²SCAN+rVV10", "starting_structure": "a calculated one from the Alexandria database"}, "values": {"band_gap_eV": 2.14, "gap_type": "indirect", "valence_top_at": "near k = (0.07, 0.07, 0)", "conduction_bottom_at": "near k = (0, 0.47, 0.38)", "least_direct_gap_eV": 2.42, "least_direct_gap_at": "Γ", "band_gap_with_spin_orbit_eV": 1.94, "least_direct_gap_with_spin_orbit_eV": 2.21}, "ground_state": {"method": "r²SCAN+rVV10", "program": "dft", "energy_above_hull_meV_per_atom": 0, "band_gap_eV": 1.67, "band_gap_with_spin_orbit_eV": 1.5, "magnetic_order": "none"}, "run_times": {"this_property": ["HSE06 single point with band energies, 2 runs (3 atoms): 8 s (48 k-points, bands at 3 k-points) and 25 s (144 k-points, bands at 5 k-points) on 16 vCPUs (Intel Xeon).", "HSE06+SOC single point with band energies (3 atoms, 48 k-points, bands at 3 k-points): 73 s on 16 vCPUs (Intel Xeon).", "Together these used 28 vCPU-minutes."]}}